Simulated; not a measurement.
{"formula": "GdAu2Si2", "space_group": "I4/mmm", "property": "altermagnetism and spin splitting", "method": {"name": "r²SCAN", "program": "dft", "known_error": "Its classing of a given order agreed with a second analysis for all 137 antiferromagnets in our tests, so it is as sure as the calculated order and structure."}, "notes": ["In the calculated order, spins are opposed in half of the Gd–Gd pairs at 4.26 Å and in half at 5.92 Å. The real crystal's pattern can be another.", "The values leave out spin–orbit coupling.", "The remaining notes are on the crystal's structure and ground state.", "r²SCAN can choose the wrong magnetic order in a metal."], "values": {"is_altermagnet": false, "largest_spin_moment_within_a_sphere_μB": 7.09}, "structure": {"cell": {"a": 4.263, "c": 10.2}, "sites": [["Gd", "2a", 0, 0, 0], ["Au", "4d", 0, 0.5, 0.25], ["Si", "4e", 0, 0, 0.3872]], "relaxed_in": "r²SCAN", "starting_structure": "a measured one from the Crystallography Open Database"}, "ground_state": {"method": "r²SCAN", "program": "dft", "energy_above_hull_meV_per_atom": 0, "magnetic_order": "antiferromagnetic"}, "notes_on_the_results": {"notes": ["It isn't an altermagnet, since a translation takes one spin's atoms to the other's, which makes the two spins' bands the same at every k-point. None of the orders that were searched is one."]}}